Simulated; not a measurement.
{"formula": "MoRh3", "space_group": "P6_3/mmc", "property": "phonon spectrum", "method": {"name": "harmonic phonons by finite displacements in r²SCAN", "program": "The DFT code for the forces and phonopy 4.13 for the interpolation, with our own scripts for the force constants and sums", "known_error": "In our tests on crystals that r²SCAN makes metals without moments, the entropy at 298 K was typically 2% from the measured one and at worst 13% too low (13 crystals), the highest optical frequency at Γ, without any longitudinal shift, typically 4% and at worst 14% (14), and the zone's boundary wasn't tested."}, "notes": ["The force constants are from frozen waves at 4 distinct wavevectors, on a superlattice that is at least 8 Å across.", "The electrons are smeared by 0.15 eV, which weakens any anomaly that comes from the Fermi surface.", "On a superlattice under 10 Å across the displacements may be off by 5% or more, since it has few of the long waves on which they rest.", "The sums over the modes are given whether or not the crystal survives to each temperature, and leave out anharmonicity, thermal expansion and the electrons' part.", "The k-points can move a metal's low modes far: in our tests a denser mesh raised one by half in one metal, and made a large imaginary one real in another.", "An instability that the Fermi surface causes between the calculated wavevectors could be missed, as could a weak one to a uniform strain.", "The Debye temperature is that of a Debye spectrum with the same mean frequency, and can lie far from the usual one, which rests on the sound waves.", "The dispersion's lines are in the reciprocal axes of the conventional cell, and run from Γ up to the wave that doubles the primitive cell. A point with * is interpolated, which is least sure for the lowest branches, and can make a real mode imaginary. On a superlattice under 10 Å across, a low mode with * can be off by half or more, as one was in our test of HfVGe."], "values": {"has_imaginary_modes": false, "highest_frequency_cm-1": 253, "optical_frequencies_at_gamma_cm-1": [109, 132, 132, 151, 151, 155, 174, 178, 178, 190, 190, 201, 201, 202, 211, 211, 217, 217, 232, 233, 238], "frequencies_at_zone_boundary_cm-1": {"M": [98, 101, 108, 110, 148, 158, 164, 171, 171, 178, 180, 183, 190, 197, 197, 206, 209, 210, 212, 217, 222, 222, 235, 238], "A": [106, 106, 106, 106, 144, 144, 144, 144, 162, 162, 174, 174, 176, 176, 176, 176, 205, 205, 234, 234, 239, 239, 239, 239], "L": [121, 121, 141, 141, 152, 152, 157, 157, 166, 166, 173, 173, 198, 198, 199, 199, 215, 215, 228, 228, 240, 240, 249, 249]}, "dispersion_cm-1": {"(ζ, 0, 0)": {"ζ = 0": [0, 0, 0, 109, 132, 132, 151, 151, 155, 174, 178, 178, 190, 190, 201, 201, 202, 211, 211, 217, 217, 232, 233, 238], "ζ = 1/8*": [28, 32, 58, 113, 134, 138, 148, 151, 156, 176, 180, 182, 191, 193, 198, 200, 202, 210, 211, 219, 221, 230, 232, 237], "ζ = 1/4*": [55, 61, 110, 119, 138, 141, 150, 151, 156, 178, 183, 189, 191, 196, 198, 198, 208, 210, 212, 222, 223, 229, 229, 233], "ζ = 3/8*": [80, 85, 116, 124, 148, 151, 153, 157, 165, 179, 180, 188, 195, 197, 197, 203, 209, 212, 214, 214, 221, 225, 234, 235], "ζ = 1/2": [98, 101, 108, 110, 148, 158, 164, 171, 171, 178, 180, 183, 190, 197, 197, 206, 209, 210, 212, 217, 222, 222, 235, 238]}, "(ζ, ζ, 0)": {"ζ = 0": [0, 0, 0, 109, 132, 132, 151, 151, 155, 174, 178, 178, 190, 190, 201, 201, 202, 211, 211, 217, 217, 232, 233, 238], "ζ = 1/6*": [64, 73, 122, 124, 138, 138, 143, 157, 160, 178, 186, 188, 190, 193, 201, 202, 208, 210, 212, 220, 223, 227, 228, 235], "ζ = 1/4*": [91, 104, 126, 133, 133, 139, 159, 166, 172, 177, 182, 187, 197, 197, 206, 206, 210, 212, 213, 214, 221, 223, 223, 241], "ζ = 1/3*": [107, 122, 122, 130, 132, 132, 170, 170, 172, 172, 183, 195, 196, 196, 205, 212, 212, 214, 215, 215, 217, 217, 220, 243], "ζ = 1/2": [98, 101, 108, 110, 148, 158, 164, 171, 171, 178, 180, 183, 190, 197, 197, 206, 209, 210, 212, 217, 222, 222, 235, 238]}, "(0, 0, ζ)": {"ζ = 0": [0, 0, 0, 109, 132, 132, 151, 151, 155, 174, 178, 178, 190, 190, 201, 201, 202, 211, 211, 217, 217, 232, 233, 238], "ζ = 1/8*": [25, 25, 64, 114, 136, 136, 146, 146, 160, 174, 174, 176, 189, 189, 195, 195, 200, 207, 207, 229, 229, 229, 234, 237], "ζ = 1/4*": [51, 51, 121, 126, 139, 139, 143, 143, 160, 160, 169, 179, 179, 180, 187, 187, 191, 220, 220, 227, 233, 236, 238, 238], "ζ = 3/8*": [78, 78, 132, 132, 138, 138, 143, 152, 152, 162, 171, 171, 174, 178, 183, 183, 185, 221, 232, 232, 232, 235, 242, 242], "ζ = 1/2": [106, 106, 106, 106, 144, 144, 144, 144, 162, 162, 174, 174, 176, 176, 176, 176, 205, 205, 234, 234, 239, 239, 239, 239]}}, "density_of_states": {"bin_width_cm-1": 20, "percent_of_modes": [0, 0, 0, 1, 2, 5, 9, 11, 18, 17, 14, 18, 5]}, "mean_frequency_cm-1": 181, "mean_frequency_by_element_cm-1": {"Mo": 183, "Rh": 180}, "debye_temperature_of_the_mean_frequency_K": 347, "widest_gap_cm-1": 0, "zero_point_energy_meV_per_atom": 33.6, "vibrational_free_energy_meV_per_atom": {"50 K": 33, "100 K": 31, "200 K": 16, "298 K": -11, "600 K": -134, "1000 K": -356}, "vibrational_entropy_J_per_K_mol_atoms": {"50 K": 1.5, "100 K": 8.1, "200 K": 21.0, "298 K": 30.0, "600 K": 46.9, "1000 K": 59.5}, "isochoric_heat_capacity_J_per_K_mol_atoms": {"50 K": 4.7, "100 K": 14.6, "200 K": 21.6, "298 K": 23.3, "600 K": 24.5, "1000 K": 24.8}, "isochoric_specific_heat_at_298_K_J_per_g_K": 0.231, "mean_on_site_force_constant_N_per_m": {"Mo": 196, "Rh": 209}, "rms_displacement_along_one_axis_at_298_K_Å": {"Mo": 0.054, "Rh": 0.056}, "rms_displacement_along_one_axis_at_0_K_Å": {"Mo": 0.032, "Rh": 0.032}, "rms_displacement_by_axis_at_298_K_Å": {"Mo": {"c": 0.054, "perpendicular to c": 0.054}, "Rh": {"c": 0.057, "perpendicular to c": 0.055}}}, "structure": {"cell": {"a": 5.459, "c": 4.339}, "sites": [["Mo", "2c", "1/3", "2/3", 0.25], ["Rh", "6h", 0.8333, 0.6666, 0.25]], "relaxed_in": "r²SCAN", "starting_structure": "a measured one from the Crystallography Open Database"}, "ground_state": {"method": "r²SCAN", "program": "dft", "energy_above_hull_meV_per_atom": 0, "magnetic_order": "none"}, "notes_on_the_results": {"notes": ["The zone's boundary is listed only where a wave doubles the cell. The softest mode there has 93% of its kinetic energy on Rh, and moves the atoms mostly along c. Rh moves furthest.", "The spectrum has no gap wider than 6 cm⁻¹."]}, "run_times": {"this_property": ["r²SCAN single point (8 atoms, 1,200 k-points): 13 s on 4 vCPUs (AMD EPYC).", "r²SCAN single point, 14 runs: from 36 s (8 atoms, 1,200 k-points) to 3.3 min (16 atoms, 600 k-points) on 16 vCPUs, summing to 23 min.", "phonopy, phonon spectrum and thermal properties from given force constants (8 atoms): 3 s on 4 vCPUs (AMD EPYC).", "phonopy, phonon density of states from given force constants (8 atoms): 2 s on 4 vCPUs (AMD EPYC).", "phonopy, phonon dispersion from given force constants (8 atoms): 2 s on 4 vCPUs (AMD EPYC).", "Together these used 6.1 vCPU-hours."]}}